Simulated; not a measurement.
{"subject": "Segregation of H as an interstitial to the metastable form of the coincidence interface of RuAl(110) with O-terminated α-quartz SiO2(0001)", "series": ["Guests as interstitials at the metastable form of the coincidence interface of RuAl(110) with O-terminated α-quartz SiO2(0001), in which the guest changes", "H as an interstitial at the interfaces of RuAl (CsCl type), in which the other material or the faces that meet changes"], "method": "Plane-wave PAW r²SCAN, at a cutoff of 540 eV, with no spin–orbit coupling, zero-point energy or entropy. The periodic cell has 234 sites and one guest for every 1.26 nm² of the interface, 8.4 Å from its images. Its size is fixed, and its second interface, whose atoms are held, is 13.8 Å away across the RuAl. The learned potential PET-MAD proposed forms at the interface from 66 starts. r²SCAN relaxed 7 of those forms, mostly the likeliest to be lowest. The perfect crystal, in a cell of 128 sites, was searched likewise. The potential also started the guest on the host's sites, with that atom pushed into a hole or onto the face, and in further holes. Forms that DFT found lower from those are included. Throughout, the perfect crystal included, the guest is an added atom. It may prefer another sort of site, which isn't compared here. A guest beside a vacancy wasn't tried, and a large one may lie lower there. Nor was it tried on the sites of the SiO2 or inside that, where it may lie lower. Relaxations ran to 0.015 eV/Å, looser than the program's default, on 3 k-points with a Gaussian smearing of 0.25 eV. Each energy is a single point on 19 k-points, at a smearing of 0.15 eV, with a search for lower electronic states, extrapolated to no smearing. In those the program solves a few k-points and interpolates to the rest, which isn't its default, and the search's trials take a coarser mesh. The other cells' meshes are about as dense. The other methods are such single points on r²SCAN's lowest structures, scaled to their own volume of RuAl: PBEsol (510 eV, lengths × 0.9975) and RPBE (510 eV, lengths × 1.0131). Neighbours are an element's atoms up to 1.25 times as far as its nearest. A segregation energy is a form's energy less that of the guest's lowest form in the perfect crystal, so a negative one means that the interface binds it. Whether the guest would dissolve or precipitate isn't tested.", "known_errors": "In our tests on 6 cases at interfaces, twice the area moved the lowest segregation energy by 0.04 eV on average (8% of the mean size, and at most 0.11 eV), and the change in the work of separation by 0.07 eV on average (8% of the mean size, and at most 0.18 eV). Harder searches on other potentials found a form over 0.05 eV lower, in the bulk or at the interface, in none of 20 random cases, and on the faces in 4 of 20. None of those tests had a compound wire or SiO2. An added guest in a conducting compound has many forms. ", "lab_check": "Too few measurements could be compared to pass or fail our segregation energies at interfaces. Against the only one, a loosely measured enthalpy at Al's interface with Al₂O₃, r²SCAN bound the guest too weakly, by 57% of the measured size.", "clean_interface": {"method": "r²SCAN", "surface_cells_of_wire_and_partner": [10, 6], "angle_between_their_shortest_lattice_vectors_deg": 0.0, "wire_strain_percent": 0, "partner_principal_strains_percent": [1.1, -1.0], "wire_thickness_A": 13.8, "partner_thickness_A": 10.8, "wire_atoms_in_a_full_layer": 20, "wire_atoms_added_at_the_interface": 12, "wires_outer_layers": [{"atoms": 12, "spacing_from_the_partners_first_layer_A": 1.1}], "pairs_across_the_interface": {"Al-O": {"shortest_A": 1.73, "within_2.24_A": {"pairs_per_nm2": 11.9, "mean_A": 1.87}}, "Al-Si": {"shortest_A": 2.62, "within_2.78_A": {"pairs_per_nm2": 0.8, "mean_A": 2.62}}, "Ru-O": {"shortest_A": 2.02, "within_2.54_A": {"pairs_per_nm2": 5.6, "mean_A": 2.19}}, "Ru-Si": {"shortest_A": 2.67, "within_3.08_A": {"pairs_per_nm2": 1.6, "mean_A": 2.83}}}, "work_of_separation_J_m2": 5.75, "parted_face": "The faces keep the interface's own arrangement or number of atoms, so they aren't both perfect.", "work_of_adhesion_against_a_perfect_face_J_m2": 5.1, "work_of_parting_one_layer_within_the_wire_J_m2": 2.83, "bonds_that_the_partners_bare_face_formed_A": {"O-O": [1.45, 1.61, 1.61, 1.62, 1.62]}, "partner": "Every layer of it has distorted, by 0.16 to 1.11 Å.", "doubts": ["Some of these results are doubtful; see the notes after them."], "found_by": "learned potentials' searches over translations and the number of the wire's formula units, with the lowest forms relaxed in r²SCAN. The orientation and termination were chosen, and the interface was kept sharp.", "antisites": "The clean interface already has Ru on sites of the crystal's Al (0.5 to 2.6 Å from the plane). Sites here are named by their atoms in the clean cell. So a guest or vacancy in such an atom's place is really on the other sublattice, and its binding includes that antisite's removal, while the other element in its place restores the crystal's order.", "notes_on_the_results": {"doubts": ["It has an electronic state 0.21 eV a cell below the one in which it was relaxed."]}}, "doubts": ["Some of these results are doubtful; see the notes after them."], "in_the_perfect_crystal": [{"form": "interstitial", "r²SCAN": {"nearest_site_of_the_clean_cell_A": 1.62, "guest_to_neighbours_A": {"Ru": [1.67, 1.67], "Al": [1.84, 1.84]}, "guest_Voronoi_volume_A3": 7.5, "largest_move_of_the_host_A": 0.12, "guest_Bader_charge_e": -0.55}}], "at_the_interface": [{"form": "interstitial, 1.0 Å from the plane", "such_places_per_nm2": 0.79, "r²SCAN": {"nearest_site_of_the_clean_cell_A": 1.67, "guest_to_neighbours_A": {"Ru": [1.66], "Al": [1.89]}, "guest_Voronoi_volume_A3": 16.6, "largest_move_of_the_host_A": 0.25, "guest_Bader_charge_e": -0.41, "segregation_energy_eV": -1.17}}, {"form": "interstitial, 1.5 Å from the plane", "such_places_per_nm2": 0.79, "r²SCAN": {"nearest_site_of_the_clean_cell_A": 1.75, "guest_to_neighbours_A": {"Ru": [1.79, 1.8], "Al": [2.19]}, "guest_Voronoi_volume_A3": 15.5, "largest_move_of_the_host_A": 0.39, "guest_Bader_charge_e": -0.32, "segregation_energy_eV": -1.16}}, {"form": "near a site of Al, whose atom it has pushed into a hole, 1.4 Å from the plane", "such_places_per_nm2": 0.79, "r²SCAN": {"site_without_the_guest": {"neighbours": "2 O at a mean 1.88 Å and 2 Ru at a mean 2.67 Å", "Voronoi_volume_A3": 15.5}, "guest_to_the_pushed_atom_A": 5.23, "guest_off_that_site_A": 1.49, "guest_to_neighbours_A": {"Ru": [1.79, 1.81], "Al": [2.46, 2.56, 2.86, 2.9]}, "guest_Voronoi_volume_A3": 15.8, "largest_move_of_the_host_but_for_the_pushed_atom_A": 1.08, "guest_Bader_charge_e": -0.26, "segregation_energy_eV": -1.14}}, {"form": "interstitial, 0.8 Å from the plane", "such_places_per_nm2": 0.79, "r²SCAN": {"nearest_site_of_the_clean_cell_A": 1.69, "guest_to_neighbours_A": {"Ru": [1.66], "Al": [1.91, 2.02]}, "guest_Voronoi_volume_A3": 11.2, "largest_move_of_the_host_A": 0.18, "guest_Bader_charge_e": -0.56, "segregation_energy_eV": -0.94}}, {"form": "interstitial, 0.8 Å from the plane", "such_places_per_nm2": 0.79, "r²SCAN": {"nearest_site_of_the_clean_cell_A": 1.79, "guest_to_neighbours_A": {"Ru": [1.68], "Al": [1.93, 2.05]}, "guest_Voronoi_volume_A3": 14.0, "largest_move_of_the_host_A": 0.15, "guest_Bader_charge_e": -0.55, "segregation_energy_eV": -0.93}}, {"form": "interstitial, 1.5 Å from the plane", "such_places_per_nm2": 0.79, "r²SCAN": {"nearest_site_of_the_clean_cell_A": 1.75, "guest_to_neighbours_A": {"Ru": [1.77, 1.85], "Al": [2.05]}, "guest_Voronoi_volume_A3": 14.8, "largest_move_of_the_host_A": 0.97, "guest_Bader_charge_e": -0.39, "segregation_energy_eV": -0.84}}], "lowest_form": {"segregation_energy_eV": {"r²SCAN": -1.17, "PBEsol": -1.13, "RPBE": -1.12}, "agreement": "The methods agree on the sign. In r²SCAN, PBEsol and RPBE the interface binds the guest. They span 0.05 eV, or 4% of the largest."}, "cohesion": {"method": "The cell is parted between its two materials by 13 Å of vacuum, with a dipole correction, and relaxed. The change in the work of separation is the guest's energy on the faces less that in its lowest form at the interface (Rice and Wang's measure), so a positive one strengthens it and a negative one embrittles it. This is ideal brittle parting, with no plasticity, and it matters only as far as the guest gathers there. r²SCAN relaxed 4 of the potential's forms on the faces. The two materials stay joined at the cell's second interface.", "lab_check": "This sort missed its lab check, of the sign of a guest's effect on adhesion. With the guest in the lowest form that counted on either face, r²SCAN (in some cases r²SCAN+rVV10) had the right sign in 12 of 13 cases where it lowers a measured adhesion, and in 6 of 11 where it raises one (3 of 11 before we found values on oxides' faces unsound, and stopped counting them). With the guest kept on the wire's face those were 9 of 13 and 9 of 11. Most of the measurements are loose, and a bare face can be far more reactive than a real one.", "doubts": ["The bare oxygen-rich face is far more reactive than a real one, and the lowest way of pairing its oxygens wasn't searched for.", "Some of these results are doubtful; see the notes after them."], "with_the_guest_on_the_face_of_the_wire": {"form": "added, 0.9 Å beneath the outermost plane of the face of RuAl, though open to the vacuum", "r²SCAN": {"guest_to_neighbours_A": {"Ru": [1.79, 1.82], "Al": [2.12]}, "largest_move_of_the_host_A": 0.07, "guest_Bader_charge_e": -0.36, "change_in_work_function_eV": -0.01, "segregation_energy_eV": -1.26}, "change_in_work_of_separation_eV_per_guest": {"r²SCAN": -0.09, "PBEsol": -0.09, "RPBE": -0.06}, "at_this_coverage": {"r²SCAN": {"J_m2": -0.01, "percent_of_the_clean_work": -0.2}}, "agreement": "The methods agree on the sign. In r²SCAN, PBEsol and RPBE it lowers the work of this parting, which may not be the easiest. They span 0.03 eV, or 33% of the largest."}, "with_the_guest_on_the_face_of_the_other_material": "No value is given. That parting may be the easier one.", "notes_on_the_results": {"doubts": ["Relaxed again without the guest, the host of the form on the RuAl ends in another form, 0.62 eV below the clean parted cell in r²SCAN. The guest's energies there count from that host. If it takes that form only once the guest has gone, they're too high by as much.", "In r²SCAN, PBEsol and RPBE, on the faces, the cell without the guest is magnetic, and the guest can change its moments.", "The clean RuAl parts more easily within itself, so this isn't where the joint would break, and its own atoms may also gain by staying on the other face.", "So its faces are metastable, and the value of a guest that disturbs them is unsure by up to about 2.1 eV."]}}, "structure": {"about": "The lowest form at the interface, relaxed in r²SCAN, in Å, from the guest outwards. The interface is normal to z.", "cell": [[0.0, 8.436, 0.0], [-14.914, 0.0, 0.0], [-0.378, -0.368, 24.604]], "atoms": "H 0.00 0.00 0.00; Ru 0.37 -0.13 -1.61; Al 1.81 -0.35 0.39; O 2.05 0.67 1.77; Al -0.98 2.02 -1.73; O 1.58 -2.00 1.36; Al -1.10 -2.22 -1.64; Ru -2.57 -0.06 -1.73; O -1.24 2.52 1.43; Al 1.93 1.90 -1.68; O -0.34 -1.08 3.09; Al 1.94 -2.12 -1.85; Si 0.36 -2.38 2.46; O -2.93 0.65 1.88; Al -3.49 -0.42 0.53; O -0.72 -3.26 1.71; Ru -3.13 2.17 0.20; Si -2.09 1.82 2.63; Ru 3.52 -0.13 -1.52; Al -1.04 -0.10 -3.83; Al -0.92 3.99 0.46; O -1.16 1.26 3.81; Al 2.45 -3.37 0.50; Al 1.95 -0.13 -3.76; Si 3.03 1.69 2.48; Ru 0.47 1.99 -3.80; O -3.64 -1.92 1.45; Ru 0.40 -2.22 -3.80; Si -0.67 -0.17 4.38; Ru 0.57 4.14 -1.56; O 2.16 2.95 3.04; Ru -4.01 -2.15 -1.72; Al -4.03 2.01 -2.00; O 1.11 -3.17 3.65; O 4.29 2.04 1.44; Ru -2.49 2.02 -3.87; Ru -2.51 -2.23 -3.78; Ru -2.55 4.08 -1.55; Al 5.16 0.30 0.76; O 0.69 0.05 5.21; O -3.11 2.89 3.30; O 3.74 1.00 3.76; Al -4.10 -3.59 0.33; Ru 3.40 1.99 -3.80; Ru 3.30 4.09 -1.56; O 3.75 -1.69 3.70; O 5.14 -1.34 1.62; Al -4.00 -0.10 -3.88; O 3.87 -3.62 1.74; Al 4.88 2.00 -1.80; Ru 3.45 -2.24 -3.79; Al 4.85 -2.31 -1.64; Al -1.01 4.10 -3.73; O -1.82 -0.80 5.33; Ru -5.47 -0.09 -1.64; Ru -5.44 1.94 0.24; Si -4.62 -2.48 2.64; Si 4.68 -2.49 2.66; Ru 0.45 -0.11 -5.92; Al 1.92 4.11 -3.85; Al 4.78 3.63 0.50; Si 1.72 3.92 4.27; Si 4.08 -0.35 4.56; O -3.73 -3.02 3.87; Al 4.89 -0.12 -3.85; O 0.63 3.29 5.29; Al -1.02 1.99 -5.93; Al -1.04 -2.22 -5.94; Ru -2.52 -0.11 -5.94; Ru 6.32 -0.17 -1.61; Al 1.93 2.00 -5.92; Al 1.92 -2.23 -5.87; Si 1.68 -0.41 6.39; O -5.24 -3.68 1.74; O -4.37 -0.11 5.03; O -5.71 -1.43 3.19; O 3.21 -0.45 5.90; Si -3.28 3.98 4.47; Ru 3.42 -0.12 -5.92; Al -4.02 4.10 -3.82; O 6.65 0.67 1.76; Si -3.24 -0.59 6.10; Ru -6.97 -0.23 0.22; O -1.88 -4.25 5.23; Ru 6.60 -2.34 0.36; Ru -5.51 -2.23 -3.77; Ru -5.57 1.99 -3.83; Ru -5.57 4.05 -1.66; Si -0.70 3.60 6.16; Ru 0.43 4.10 -5.92; O 3.04 -4.15 5.11; O 1.27 -1.87 6.90; O -1.16 2.21 6.84; O -6.56 2.63 1.77; Si -5.84 -0.35 4.41; Al -6.87 -2.26 -1.65; Al 4.90 4.09 -3.78; Al -4.05 2.00 -5.94; Al -4.01 -2.22 -5.89; O 5.65 -0.29 4.96; O 5.86 -3.23 3.51; O -6.48 0.98 3.79; Al -7.15 1.97 -1.67; Ru -2.53 4.12 -5.89; Ru 6.40 1.98 -3.79; Ru 6.37 4.09 -1.54; Ru 6.41 -2.22 -3.71; O 6.40 2.64 3.50; O 1.63 0.66 7.60; O -4.45 3.49 5.47; O -3.13 0.57 7.23; Al 4.92 1.99 -5.91; Ru 3.43 4.10 -5.92; Al 4.95 -2.23 -5.87; Al -7.03 -0.13 -3.81; O -3.68 -1.96 6.84; Ru -5.53 -0.13 -5.91; Si -7.47 1.69 2.72; Al -1.02 -0.12 -8.07; O 3.48 2.46 6.93; Ru -7.03 4.11 0.46; Al 1.92 -0.11 -8.02; O -0.44 -3.77 7.35; Ru 0.43 2.00 -8.02; Ru 0.44 -2.24 -8.01; Si 4.02 3.84 6.30; Si -2.19 1.65 7.95; Si 0.32 -2.53 8.02; Ru -2.53 1.98 -8.02; Ru -2.57 -2.21 -8.03; Ru 6.41 -0.12 -5.92; Si 2.61 1.82 8.13; O 5.50 3.68 5.70; O -0.69 -1.43 8.59; Si 6.43 3.97 4.41; O -6.81 -0.90 5.58; Ru 3.43 1.99 -8.01; Ru 3.42 -2.23 -7.96; Al -7.05 4.10 -3.80; Al -4.06 -0.10 -8.03; Ru -5.53 4.12 -5.91; Al -1.08 4.11 -8.03; Si 6.64 -0.59 6.20; O 4.05 -3.48 7.47; Al 1.94 4.10 -8.03; Si -5.91 3.78 6.09; O -1.38 1.00 9.17; Al -7.02 1.99 -5.93; Al 4.91 -0.11 -8.04; O 1.67 2.92 8.82; Al -7.04 -2.23 -5.90; O 6.11 -1.89 7.00; O -6.97 -4.21 4.93; O -3.06 2.85 8.58; Si -4.76 -2.50 7.93; O -6.34 2.40 6.81; Ru 6.41 4.09 -5.90; O 4.22 -1.22 8.76; O 1.23 -3.01 9.28; O 6.66 0.67 7.21; O -5.82 -3.46 7.17; Si -0.86 -0.38 9.82; Al -4.00 4.09 -8.05; Si 5.09 -2.43 8.12; Ru -5.49 -2.24 -7.99; Ru -5.54 2.01 -8.03; O 3.62 1.26 9.26; Ru 0.49 -0.16 -10.22; O -5.51 -1.24 8.58; Al 4.95 4.10 -8.02; Al -1.02 1.99 -10.14; Al -1.11 -2.20 -10.08; Al 1.87 2.04 -10.06; Ru -2.57 -0.10 -10.16; Al 1.99 -2.25 -10.04; Ru 6.43 1.99 -8.04; Ru 6.41 -2.22 -8.00; O -4.09 -3.32 9.13; Al -6.99 -0.12 -8.04; O 0.48 -0.02 10.68; Si 4.11 -0.11 9.91; Ru 3.38 -0.06 -10.19; Si 1.54 4.02 9.97; Si -7.30 1.76 7.94; Ru 0.39 4.13 -10.15; Al -4.05 2.00 -10.08; Si -3.38 3.84 9.81; O -1.92 -0.97 10.90; Al -4.03 -2.23 -10.17; O -6.49 1.05 9.14; O 6.73 2.95 8.56; Ru -2.51 4.08 -10.23; Al 4.83 -2.17 -10.01; Al 4.99 1.99 -10.08; Al -7.04 4.11 -8.04; O 5.91 -3.13 9.31; Ru 3.49 4.07 -10.13; Si -5.91 -0.30 9.82; O 3.06 -0.59 11.11; Ru -5.51 -0.11 -10.20; O -2.11 -4.04 10.66; O 0.38 3.63 11.08; O -4.70 0.13 10.84; Ru 6.43 -0.14 -10.16; Al -1.12 0.04 -12.07; O 5.42 0.03 10.85; O 2.82 -4.35 10.98; O -4.28 3.07 10.95; Al 1.48 -0.55 12.11; Ru 0.47 -2.25 -12.04; Ru -5.53 4.10 -10.15; Al -6.91 -2.19 -10.02; Ru 0.52 1.97 -12.23; Si 6.49 3.90 9.85; O 5.40 3.17 10.80; Al -7.01 1.98 -10.18; Ru -2.62 2.08 -12.16; Ru 3.39 1.88 -12.03; Al -1.34 3.64 12.15; Ru 3.41 -2.21 -12.12; Ru 6.40 4.18 -10.28; Al 1.98 4.06 -12.02; Al -4.02 -0.38 -12.19; Ru -2.71 -2.61 12.28; O -6.96 -1.07 10.80; Al 5.00 -0.25 -12.15; Al 4.35 3.72 12.17; Ru -5.27 1.94 -12.28; Al -4.09 4.39 -12.12; O -7.12 -4.24 10.77; Ru 6.40 -2.36 -11.95; Ru 6.27 2.01 -12.25; Ru -6.21 -2.59 12.27; Al -7.04 0.06 -12.21; Al -6.88 3.82 -12.19"}, "notes_on_the_results": {"doubts": ["The clean interface is only metastable. ", "In r²SCAN, at the interface, the final single point has forces of up to 0.38 eV/Å, so the form may lie somewhat lower.", "In r²SCAN and RPBE, at the interface, the cell without the guest is magnetic, which may be an artefact."]}, "run_times": ["relaxations with the learned potential PET-MAD, which propose the guest's sites, 4 runs (128 to 234 atoms): 80 to 1,456 s each on 16 vCPUs (AMD EPYC).", "r²SCAN relaxation, 3 runs (128 to 129 atoms): 159 to 274 s each on 8 vCPUs (AMD EPYC, Intel Xeon).", "r²SCAN single point, with a search for lower electronic states, in the DFT code, 4 runs (128 to 235 atoms): 33 to 281 s each on one H100.", "r²SCAN single point, with a search for lower electronic states, in the DFT code (129 atoms): 330 s on 16 vCPUs (AMD EPYC).", "PBEsol stresses of the perfect crystal, for its lattice, in the DFT code (2 atoms): 5 s on 16 vCPUs (AMD EPYC).", "PBEsol single point, with a search for lower electronic states, in the DFT code (129 atoms): 123 s on 16 vCPUs (AMD EPYC).", "PBEsol single point, with a search for lower electronic states, in the DFT code, 5 runs (128 to 235 atoms): 25 to 120 s each on one H200.", "RPBE stresses of the perfect crystal, for its lattice, in the DFT code (2 atoms): 5 s on 16 vCPUs (AMD EPYC).", "RPBE single point, with a search for lower electronic states, in the DFT code (129 atoms): 194 s on 16 vCPUs (AMD EPYC).", "RPBE single point, with a search for lower electronic states, in the DFT code, 5 runs (128 to 235 atoms): 24 to 165 s each on one H200.", "r²SCAN relaxation, 8 runs (234 to 235 atoms): 313 to 1,026 s each on 16 vCPUs (AMD EPYC, Intel Xeon).", "r²SCAN single point, with a search for lower electronic states, in the DFT code, 6 runs (234 to 235 atoms): 172 to 347 s each on one H200.", "r²SCAN relaxation, 6 runs (234 to 235 atoms): 24 to 71 s each on one H100.", "r²SCAN single point, with a search for lower electronic states, in the DFT code, 2 runs (235 atoms): 1,834 to 2,263 s each on 32 vCPUs (AMD EPYC, Intel Xeon).", "r²SCAN relaxation, 4 runs (234 to 235 atoms): 55 to 66 s each on one H200.", "PBEsol single point, with a search for lower electronic states, in the DFT code, 2 runs (234 to 235 atoms): 123 to 138 s each on one H100.", "RPBE single point, with a search for lower electronic states, in the DFT code, 2 runs (234 to 235 atoms): 149 to 162 s each on one H100."]}